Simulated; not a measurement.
{"formula": "CaYAg", "space_group": "I4mm", "property": "electric field gradients and quadrupole couplings", "method": {"name": "r²SCAN", "program": "dft", "known_error": "In our tests on 74 crystals, none a known magnet or with a U, 83 quadrupole couplings lay typically 10% from the measured ones, but small ones can be far off, and in four salts with nearly degenerate d orbitals Fe's Mössbauer splittings were mostly 1.6 to 3 times too large."}, "notes": ["The gradients are for atoms at rest. Vzz is the tensor's principal value of largest size. A coupling is the size of eQVzz/h, for the isotope's tabulated quadrupole moment Q (Stone, IAEA, INDC(NDS)-0833, 2021).", "The gradients are those of the magnetic state, whose order, uneven filling of the orbitals or slight distortion can give a site a gradient or an asymmetry that the structure's symmetry forbids. Where it makes a site's atoms differ, the largest is given. An NQR line leaves out the hyperfine field of that order, which would split it."], "caution": "Some of these results are doubtful; see the notes after them.", "values": {"sites": {"Ca": {"Vzz_1e21_V_per_m2": -1.48, "asymmetry": 0.06, "Vzz_axis": "along c (towards a neighbouring Y)", "isotope": "43Ca", "quadrupole_coupling_size_MHz": 1.46, "highest_NQR_line_MHz": 0.313}, "Y": {"Vzz_1e21_V_per_m2": 0.97, "asymmetry": 0.56}, "Ag": {"Vzz_1e21_V_per_m2": 1.15, "asymmetry": 0.08}}}, "structure": {"cell": {"a": 3.65, "c": 13.143}, "sites": [["Ca", "2a", 0, 0, 0], ["Y", "2a", 0, 0, 0.2733], ["Ag", "2a", 0, 0, 0.6496]], "relaxed_in": "r²SCAN", "starting_structure": "a calculated one from the Alexandria database"}, "ground_state": {"method": "r²SCAN", "program": "dft", "energy_above_hull_meV_per_atom": 69, "magnetic_order": "antiferromagnetic"}, "notes_on_the_results": {"notes": ["At Y and Ag, a coarser mesh of k-points may change the gradient by up to a quarter, or by 0.04 × 10²¹ V/m² where it is small.", "The remaining notes are on the crystal's structure and ground state.", "Each spin is spread over several atoms or lies between them. The spin density's absolute value adds up to 0.52 μB per formula unit, and the moments within atomic spheres, without their signs, to 0.06. The state that counts as parallel spins has a net moment of 0.41 μB per formula unit. DFT often gives a metal weak moments that the real one lacks, so this one's may not be real."]}, "run_times": {"this_property": ["r²SCAN single point with electric field gradients, 4 runs (6 atoms, spin-polarised): from 6.2 min (1,120 k-points) to 18 min (2,304 k-points) on 16 vCPUs (Intel Xeon), summing to 43 min."]}}